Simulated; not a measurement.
{"formula": "Hg2MoO4", "space_group": "C2/c", "property": "large polarons", "method": {"name": "r²SCAN+rVV10, by Fröhlich's model and Feynman's solution of it, from the band masses, the Born charges and the vibrations at Γ, with the response to a field in r²SCAN", "program": "dft", "known_error": "In our tests on six simple semiconductors and halides, the electrons' coupling lay within 20% of the value that follows from measurements in five (listed by Devreese, arXiv:cond-mat/0004497) and was half of it in CuCl (whose measured phonon we took from memory), and holes, edges of d or f bands and compounds of Pb, Bi or Po weren't tested."}, "notes": ["Spin–orbit coupling is left out. Where an edge is made of the levels of Hg, other than s levels, it can change that carrier's mass severalfold, and the other values change with the mass.", "Masses are in electron masses, at the polar phonons' energy from each band edge, and α is the Fröhlich coupling. The model leaves out short-range forces, which can trap a carrier whatever its α.", "Here k is in the reciprocal vectors of the cell that is given.", "The remaining notes are on the crystal's structure and ground state.", "The gap in r²SCAN+rVV10 is typically 20 to 30% too narrow, by our tests."], "values": {"electron_frohlich_coupling": 1.95, "electron_polaron_binding_meV": 78, "electron_polaron_mass_m_e": 0.93, "hole_frohlich_coupling": 1.63, "hole_polaron_binding_meV": 68, "hole_polaron_mass_m_e": 0.86, "mean_longitudinal_polar_phonon_meV": 41}, "structure": {"cell": {"a": 8.694, "b": 11.555, "c": 4.885, "beta": 114.48}, "sites": [["Hg", "8f", 0.1403, 0.1075, 0.4822], ["Mo", "4e", 0, 0.6016, 0.25], ["O", "8f", 0.1345, 0.451, 0.1444], ["O", "8f", 0.1433, 0.305, 0.6983]], "relaxed_in": "r²SCAN+rVV10", "starting_structure": "a calculated one from the Materials Project"}, "ground_state": {"method": "r²SCAN+rVV10", "program": "dft", "energy_above_hull_meV_per_atom": 0, "magnetic_order": "none"}, "notes_on_the_results": {"notes": ["ε∞ is 6.31 and ε₀ is 16.9, and 1/ε∞ − 1/ε₀, as a mean over directions, is 0.101. The longitudinal polar modes that screen most lie between 12 and 110 meV. One mean stands for them only roughly.", "Electrons, at a point near k = (0.7, 0, −0.43): the conductivity mass is 0.56, and α uses ⟨√m⟩² = 0.81. Summed over the polar modes, α is 1.95, and with a mean phonon of 39 meV the length √(ħ/2mω) is 11.0 Å. The polaron is bound by 78.2 meV, and its mass is 0.93. With the band's anisotropy, the coupling is taken to add to the polaron's mass as α = 2.58 would in a round band. By direction and band, the masses run from about 0.21 to 3.5 or more, so one mass stands for them only roughly.", "Holes, at a point near k = (0.4, 0, −0.29): the conductivity mass is 0.61, and α uses ⟨√m⟩² = 0.65. Summed over the polar modes, α is 1.63, and with a mean phonon of 41 meV the length √(ħ/2mω) is 12.0 Å. The polaron is bound by 68.0 meV, and its mass is 0.86. With the band's anisotropy, the coupling is taken to add to the polaron's mass as α = 1.79 would in a round band. Another valley at a point near k = (0.23, 1, −0.02), 0.14 eV further from the gap, is left out."]}, "run_times": {"this_property": ["r²SCAN+rVV10 finite-difference Γ-point phonons with their ground state (14 atoms, 72 k-points): 95 s on 16 vCPUs (AMD EPYC).", "r²SCAN DFPT permittivity and Born charges with their ground state (14 atoms, 72 k-points, further k-points of its own for the field's response): 43 s on 16 vCPUs (AMD EPYC).", "r²SCAN+rVV10 single point with band energies, 2 runs (14 atoms, 45 k-points, bands at 197 k-points): 10 s each on 16 vCPUs (AMD EPYC).", "r²SCAN+rVV10 single point with band energies, 5 runs (14 atoms, 45 k-points): from 6 s (bands at 1 k-point) to 12 s (bands at 11 k-points) on 4 vCPUs (AMD EPYC), summing to 48 s.", "Together these used 45 vCPU-minutes."]}}